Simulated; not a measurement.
{"property": "core-level binding energies and their shifts (XPS)", "surface": "bare amorphous Al₂O₃", "species": "EtSH (ethanethiol), adsorbed whole. Its S is bonded to 1 Al of the surface.", "series": ["Core levels after adsorption of EtSH on bare Al₂O₃, changing its form and face", "Core levels after adsorption of EtSH on amorphous Al₂O₃, changing how the surface is ended"], "slab": "The slab was cut from a glass that the learned potential PET-MAD-S 1.6 quenched from the melt, and that r²SCAN+rVV10 relaxed to zero stress. Its lower part is held, and carries three split water molecules. That potential placed the water, and annealed the slab, and r²SCAN+rVV10 then chose among several forms. Here its cell has 36 Al, 57 O, 12 H, 2 C and S in all, on 1.11 nm², which makes 0.90 of the added species per nm². This is one patch of 1.1 nm² of one glass, whose sites differ from each other and from other patches'.", "definition": "A binding energy is the energy that takes one electron out of that atom's core shell, with the other electrons relaxed and the nuclei held, as in the main line of an X-ray photoelectron spectrum (XPS). It counts from the clean face's vacuum level, with the substrate's own lines held where they are on the clean face, as spectra are aligned in practice. A measured spectrum counts from the sample's Fermi level, and so lies several eV lower, so it's the distances between the lines here, the substrate's included, that compare with one. A shift is this line less the other, so that a positive one is a higher binding energy. Its initial-state part is the change in the depth of the shell's Kohn–Sham level without a hole, and its final-state part is the rest, which is negative where the hole is better screened. Satellites, multiplets and vibrations are left out.", "method": "Plane-wave PAW DFT in VASP 6.6.1, in r²SCAN, HSE06 and PBEsol, all on that one structure, with a cutoff of 450 eV, real-space projectors, Gaussian smearing of 0.05 eV, the Γ point, and the Coulomb kernel cut off across the vacuum. The PAW files are Al_GW, O, H, C and S_GW. Each energy is the difference of two self-consistent total energies, with and without the hole (ΔSCF). The hole is spherical and has no spin, and the rest of the core is frozen. The runs have no spin. The electron leaves the slab. Our own classical correction turns the thin slab, with a hole in every cell, into a thick solid with one hole. It treats the hole as a charge in a layered dielectric (after Komsa and Pasquarello, Phys. Rev. Lett. 110, 095505, 2013), whose permittivity is the slab's own answer to a field in r²SCAN. With a hole the bands' fillings are held, with few or no empty bands, so VASP's warnings of too few bands and of their order are expected. The energy is minimised until a step gains under 3 meV, or for at most 16 steps (twice, if those still gain over 30), in PBEsol from the ground state's orbitals, and then in each other functional from the last one's. That aims at the state which grows out of the ground state, though where the hole pulls an empty level down, electrons can drift into it. Charges are Bader's, from critic2, and count the hole's own. They're only a rough guide to a shift, since a hole makes its atom's basin swell, and the border between two atoms of one element moves easily. So a species' gain of Bader electrons overstates what the hole draws from the slab, most of all where its atom is bonded to the surface. A bond here is a distance within about 0.4 Å of the sum of two covalent radii.", "scale": "The calculation gives only differences, so each functional is made to match one measured line of each element, which no shift depends on: S 2p3/2 at 170.2 eV in H2S gas (as given by Jolly, 1980); C 1s at 290.84 eV in CH4 gas (as given by Wang and Chong, 2025); Al 2p3/2 at 72.7 eV from the Fermi level in aluminium (as given by Preobrajenski et al., 2021), with HSE06 made to match r²SCAN on AlCl3 gas instead; O 1s at 539.9 eV in H2O gas (as given by Ozaki et al., 2016). ", "known_errors": "Our lab check was on OH, water and small molecules on oxides, half of them on TiO₂. r²SCAN missed 14 measured shifts between two lines of one element in one sample by 0.30 eV on average, or 11% of their mean size (HSE06 by 0.31 eV and PBEsol by 0.29 eV), and by 1.1 at most, and had the right sign in 14 of the 14 of 0.2 eV or more. It missed 4 distances between lines of unlike elements by 0.34 eV on average, or 0.16% (HSE06 by 0.26 eV and PBEsol by 0.53 eV), and by 0.5 at most. That met our own marks. It had no case like this one, with such a species on this sort of substrate, so these values' errors may be larger. The scale of Al is set in a metallic crystal, and carries over to other materials less well. On such scales r²SCAN's binding energies of gases were off from measurements by -0.1 to +0.1 eV for Sn, -1.2 to -0.3 eV for Ti, -1.1 to -0.3 eV for Cr, +0.3 to +0.4 eV for Fe and +0.2 to +0.9 eV for Co (at most 0.3%), and no other element was tested. A distance between such a line and another element's has that error too, and shifts between like compounds should be surer. On the molecules by which we chose the PAW files, r²SCAN's shifts differed on average from those of all-electron PySCF, whose whole core relaxes, by 0.29 eV for S (6%; 6 molecules; 0.05 eV in the final-state part alone), 0.05 eV for C (1%; 10 molecules; 0.03 eV in the final-state part alone), 0.15 eV for Al (6%; 6 molecules; 0.09 eV in the final-state part alone) and 0.03 eV for O (2%; 8 molecules; 0.05 eV in the final-state part alone). In tests on a few insulators and semiconductors, a line moved by 0.03 eV on average and 0.16 at most with the holes twice as far apart, at the same coverage (21 holes, in PBEsol); by 0.03 eV on average and 0.10 at most with a thicker slab (9 holes, in PBEsol); by 0.01 eV on average and 0.08 at most with a finer k-mesh (15 holes, in PBEsol); by 0.03 eV on average and 0.13 at most with a cutoff of 600 eV and exact projectors (9 holes, in r²SCAN). Between our thin slabs of one compound, the distance of the substrate's own lines from each other varies by up to about 0.4 eV (0.7 in SrTiO₃). No shift of a surface species from a free molecule was checked against measurements, and such a one also has the error of the face's vacuum level. The lines are for this coverage, and include the field of the species in the other cells. In three PBEsol tests outside metals, a quarter of the coverage moved a line by 0.14 to 0.37 eV, or 14 to 27% of the species' change to the vacuum level. A line also depends on its structure: bonds 0.02 Å shorter moved one molecule's Hf 4f by 0.22 eV.", "substrate": {"about": "Its own lines are of a hole on one atom near the clean slab's middle, which is only 4 Å under its outermost atoms, moved by their initial-state shifts to the mean of that element's atoms there.", "binding_energy_eV": {"Al 2p3/2": {"r²SCAN": 80.01, "HSE06": 79.96, "PBEsol": 79.77}, "O 1s": {"r²SCAN": 536.87, "HSE06": 536.83, "PBEsol": 536.89}}, "standard_deviation_of_those_atoms'_levels_in_r²SCAN_eV": {"Al": 0.31, "O": 0.49}, "electronic_permittivity_in_the_slab's_middle_in_r²SCAN": 2.8, "change_of_the_vacuum_level_from_the_clean_face's_in_r²SCAN_eV": -0.92}, "lines": [{"line": "S 2p3/2", "atom": "S1", "which_is": "S in EtSH, bonded to H and C, and to Al of the surface", "atoms_like_it_with_itself": 1, "bond_lengths_ang": {"H": [1.35], "C": [1.84], "surface Al": [2.43]}, "height_over_the_clean_face's_outermost_heavy_atom_ang": 2.0, "binding_energy_eV": {"r²SCAN": 170.36, "HSE06": 170.42, "PBEsol": 170.3}, "shifts": [{"from": "free EtSH's S bonded to H and C", "eV": {"r²SCAN": 1.19, "HSE06": 1.23, "PBEsol": 1.08}, "initial-state_part_in_r²SCAN_eV": 2.25, "final-state_part_in_r²SCAN_eV": -1.06}], "in_r²SCAN": {"bader_charge_without_and_with_the_hole_e": [-0.16, -0.12], "species'_gain_of_bader_electrons_with_the_hole": 0.14, "correction_for_the_hole's_images_already_included_eV": 3.07}}, {"line": "C 1s", "atom": "C2", "which_is": "C in EtSH, bonded to 2 H, C and S", "atoms_like_it_with_itself": 1, "bond_lengths_ang": {"H": [1.09, 1.09], "C": [1.51], "S": [1.84]}, "height_over_the_clean_face's_outermost_heavy_atom_ang": 2.2, "binding_energy_eV": {"r²SCAN": 291.85, "HSE06": 291.92, "PBEsol": 291.79}, "shifts": [{"from": "free EtSH's C bonded to 2 H, C and S", "eV": {"r²SCAN": 0.31, "HSE06": 0.37, "PBEsol": 0.21}, "initial-state_part_in_r²SCAN_eV": 1.26, "final-state_part_in_r²SCAN_eV": -0.95}], "in_r²SCAN": {"bader_charge_without_and_with_the_hole_e": [-0.1, -1.09], "species'_gain_of_bader_electrons_with_the_hole": 0.13, "correction_for_the_hole's_images_already_included_eV": 3.1}}, {"line": "C 1s", "atom": "C3", "which_is": "C in EtSH, bonded to 3 H and C", "atoms_like_it_with_itself": 1, "bond_lengths_ang": {"H": [1.09, 1.09, 1.09], "C": [1.51]}, "height_over_the_clean_face's_outermost_heavy_atom_ang": 1.6, "binding_energy_eV": {"r²SCAN": 290.98, "HSE06": 290.99, "PBEsol": 290.9}, "shifts": [{"from": "free EtSH's C bonded to 3 H and C", "eV": {"r²SCAN": 0.07, "HSE06": 0.09, "PBEsol": -0.01}, "initial-state_part_in_r²SCAN_eV": 0.97, "final-state_part_in_r²SCAN_eV": -0.9}], "in_r²SCAN": {"bader_charge_without_and_with_the_hole_e": [0.0, -1.14], "species'_gain_of_bader_electrons_with_the_hole": 0.08, "correction_for_the_hole's_images_already_included_eV": 3.07}}, {"line": "Al 2p3/2", "atom": "Al4", "which_is": "surface Al bonded to 3 O, and to S of the species", "atoms_like_it_with_itself": 1, "bond_lengths_ang": {"O": [1.69, 1.7, 1.8], "species S": [2.43]}, "height_over_the_clean_face's_outermost_heavy_atom_ang": -0.2, "binding_energy_eV": {"r²SCAN": 79.31, "HSE06": 79.29, "PBEsol": 79.16}, "shifts": [{"from": "the substrate's own line", "eV": {"r²SCAN": -0.7, "HSE06": -0.67, "PBEsol": -0.61}, "initial-state_part_in_r²SCAN_eV": -0.86, "final-state_part_in_r²SCAN_eV": 0.16}], "in_r²SCAN": {"bader_charge_without_and_with_the_hole_e": [2.44, 2.81], "correction_for_the_hole's_images_already_included_eV": 2.82}}], "agreement_of_the_functionals": {"shifts_whose_sign_they_agree_on": 3, "shifts_whose_sign_they_disagree_on": 0, "other_shifts_within_0.1_eV_of_zero_in_one_or_more": 1, "their_mean_span": "0.13 eV, or 22% of the shifts' mean size"}, "clean_face's_top_atoms'_binding_energies_in_r²SCAN_eV": ["Al bonded to 4 O, 1.8 Å deep: 80.06", "Al bonded to 5 O, 0.9 Å deep: 79.80", "Al bonded to 5 O, 2.2 Å deep: 80.39", "Al bonded to 3 O, 0.5 Å deep: 79.98"], "structure": {"about": "In Å, with z along the outward normal. The atoms with lines are numbered, and the rest of the species and the slab's nearest atoms follow.", "cell_ang": [[10.363, 0.0, 0.0], [-0.074, 10.699, 0.0], [0.0, 0.0, 24.0]], "atoms": ["S1 0.00 0.00 0.00", "C2 -0.82 -1.63 0.19", "C3 -0.04 -2.77 -0.43", "Al4 -0.75 0.70 -2.20", "H -0.60 -3.70 -0.32", "H 0.15 -2.61 -1.49", "H 0.93 -2.91 0.07", "H -1.78 -1.50 -0.30", "H -0.97 -1.77 1.26", "H 1.25 -0.43 -0.27", "O -2.42 0.60 -1.96", "O 0.33 1.96 -2.57", "O -0.13 -0.60 -3.27", "O -2.51 -1.95 -2.66", "O 2.11 -2.31 -3.21", "O -0.84 -3.29 -3.90", "Al -3.46 -0.43 -2.94", "Al -1.31 -1.52 -4.20", "Al 1.55 -0.79 -3.70", "Al 1.85 2.19 -3.33", "O -2.68 -0.35 -4.59", "Al -2.48 -3.54 -3.23", "O 2.69 0.52 -3.18", "O -0.73 1.17 -5.59", "O -2.53 -5.20 -2.90", "O -2.66 2.88 -4.31"]}, "run_times": ["the ground state of a slab in VASP, in PBEsol and then r²SCAN and then HSE06, with its answer to a field (108 atoms): 716 s on 16 vCPUs (AMD EPYC).", "a core hole of a slab in VASP, in PBEsol and then r²SCAN and then HSE06, 4 runs (108 atoms): 300 to 365 s each on 16 vCPUs (AMD EPYC, Intel Xeon)."]}